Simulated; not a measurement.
{"property": "migration barrier, by several methods", "host": "ZrO2", "host_structure": "monoclinic", "defect": "interstitial Pd", "charge": 2, "unpaired_electrons": 0, "definition": "The highest point of the lowest path that was found on which the guest can travel without end in at least one direction, counted from the defect's lowest form (a form is a relaxed local minimum), at a fixed charge and spin. As for diffusion in equilibrium, the path needn't pass through that form, though a guest that starts there has to get out of it first. The guest may take a host atom's site while that atom stays beside it (within 3.3 Å for the lowest form, unless the path has a lower one, and about 4.7 Å on the way, or 0.3 Å more in the larger cell). It leaves out the energy to form the defect, and any trapping at others. That path is r²SCAN's, for travel within the (1 0 0) plane. A rough first look in r²SCAN tried the charges +2, +1 and 0. This one was taken as the lowest of those over part of the gap. It needn't be the stable one at a given Fermi level.", "in_every_method": "The structures are r²SCAN's, in fixed supercells on the host's r²SCAN lattice, and the other methods' values are at those. A method shares the doubts of those that it builds on. There is no zero-point, thermal or spin–orbit term, and the two functionals have no added dispersion term. The values are for supercells with no spin polarisation, and a state with opposite moments on two parts of the defect can be lower. A charged cell has a uniform background, and no correction, which would nearly cancel in a barrier.", "check_against_measurements": "The only measured barriers of interstitials in oxides were of H, Li and He in TiO₂, SnO₂ and In₂O₃. The methods agreed far better with each other than with those. The search can miss a lower form or path, which no later method would mend, and a measured barrier can include trapping or be along a harder direction.", "methods": [{"method": "r²SCAN", "program": "dft", "how": "Plane-wave PAW DFT, on the host's r²SCAN lattice, with the supercell fixed and all atoms free. Forms were relaxed from many starts and joined by climbing-image elastic bands, in r²SCAN at 420 eV, in 96 sites with one mean-value k-point. The search then went on from its low forms and hops in 240 sites with the Γ point. In all it took 161 relaxations and 134 bands in r²SCAN. r²SCAN's barrier is from single points on the deciding structures, at 520 eV with one mean-value k-point. Those runs were made earlier, and aren't among the times below.", "known_error": "It missed 5 measured barriers in oxides by 0.42 eV on average (at worst 1.16 too low).", "barrier_eV": 3.51}, {"method": "HSE06", "program": "dft", "how": "r²SCAN's value, plus the change from r²SCAN to HSE06 in self-consistent single points, in 96 sites at 520 eV with one mean-value k-point.", "known_error": "It missed 5 measured barriers in oxides by 0.44 eV on average (at worst 1.17 too low).", "barrier_eV": 3.54}, {"method": "RPA+ on r²SCAN's orbitals", "program": "dft", "how": "r²SCAN's value, plus the change from r²SCAN to exact exchange with random-phase correlation and a local short-range correction, evaluated once on r²SCAN's orbitals. That is for the whole cell of 96 sites at 500 eV, without the cores' correlation, at the one k-point (½, ½, 0).", "known_error": "It missed 5 measured barriers in oxides by 0.47 eV on average (at worst 1.16 too low). Another k-point moved its change by up to 0.24 eV in a test with a small gap, and by 0.03 or less in four others.", "barrier_eV": 3.62, "each_run_with_its_scf": ["28.1 minutes on 32 vCPUs, with 27 GiB", "29.5 minutes on 32 vCPUs, with 27 GiB"]}, {"method": "RPA+ on HSE06's orbitals", "program": "dft", "how": "HSE06's value, plus the change from HSE06 to exact exchange with random-phase correlation and a local short-range correction, evaluated once on HSE06's orbitals. That is for the whole cell of 96 sites at 500 eV, without the cores' correlation, at the one k-point (½, ½, 0).", "known_error": "It missed 5 measured barriers in oxides by 0.47 eV on average (at worst 1.16 too low). Other k-points moved its change by up to 0.05 eV in five hops in Si and Ge.", "barrier_eV": 3.69, "each_run_with_its_scf": ["35.4 minutes on 32 vCPUs, with 39 GiB", "38.4 minutes on 32 vCPUs, with 39 GiB"]}, {"method": "CCSD(T) embedded in RPA+", "program": "dft", "how": "The value in RPA+ on HSE06's orbitals, plus the change when coupled cluster with singles, doubles and perturbative triples replaces it for a region around the defect, in the same cell and at the same k-point. It keeps about 8 to 11 virtual natural orbitals for each occupied one, with an MP2 correction for more. The rest of the crystal stays in RPA+.", "known_error": "It missed 5 measured barriers in oxides by 0.46 eV on average (at worst 1.13 too low). A larger region or more virtual orbitals moved it by up to 0.03 eV in five simple closed-shell hops.", "why_null": "It wasn't run, since a region of whole shells, with all the nearest neighbours of the atoms that change, would have over about 48 occupied orbitals, the limit that was set for these machines' memory.", "barrier_eV": null}], "structures": {"about": "r²SCAN's places in the smaller cell, in Å, of the atoms near the change, at the minimum and then at the saddle, where like atoms are paired by nearness. The saddle needn't lie beside the minimum, so the arrows needn't show a single hop, and an atom's periodic image may be nearer to the guest than the place that is shown.", "unit_cell_ang": [[5.154, 0.0, 0.0], [0.0, 5.226, 0.0], [-0.872, 0.0, 5.259]], "supercell_ang": [[-1.744, 0.0, 10.518], [9.436, 0.0, 5.259], [-0.872, 10.451, 5.259]], "atoms": ["Pd 0.00 0.00 0.00 → 1.20 0.63 0.85", "O -0.93 4.36 3.45 → -0.58 3.92 3.03", "Zr 1.30 2.47 1.09 → 0.81 3.02 1.51", "O -0.47 3.47 0.80 → -0.46 3.97 0.41", "O -0.06 0.89 1.78 → -0.29 1.20 1.99", "O 1.90 3.90 2.50 → 2.02 4.07 2.65", "O 0.52 1.72 -0.86 → 0.48 1.64 -0.69", "O 0.06 -0.89 -1.78 → 0.01 -0.99 -1.93", "O -0.52 -1.72 0.86 → -0.45 -1.62 0.73", "O 2.86 1.27 0.05 → 2.98 0.99 -0.07", "Zr -2.11 2.84 4.18 → -2.10 2.81 4.14", "Zr 0.79 5.46 3.72 → 0.82 5.49 3.81", "Zr -1.67 4.99 1.54 → -1.75 5.10 1.52", "O 2.32 3.95 -0.12 → 2.27 3.90 0.01", "O 2.33 1.35 2.68 → 2.22 1.44 2.79", "O 1.89 -1.33 2.46 → 1.87 -1.19 2.39", "O -3.25 3.87 2.53 → -3.18 3.91 2.54", "O 0.06 6.09 1.81 → -0.03 6.21 1.96", "O 2.42 -1.29 -0.17 → 2.32 -1.44 -0.22", "Zr 1.96 0.20 -1.70 → 1.74 0.14 -1.71", "Zr -1.96 -0.20 1.70 → -1.79 -0.25 1.53", "Zr 3.50 -0.22 1.50 → 3.64 -0.29 1.52", "O -2.42 1.29 0.17 → -2.33 1.29 0.10", "O -1.35 3.49 6.07 → -1.21 3.72 5.81", "O -0.38 1.74 4.40 → -0.48 1.60 4.59", "O -0.40 6.98 4.45 → -0.52 6.80 4.57", "O 1.46 3.96 5.12 → 1.49 3.94 5.17", "O -2.77 6.55 2.76 → -2.78 6.57 2.76", "Zr -1.30 -2.47 -1.09 → -1.24 -2.37 -1.11", "Zr 0.79 0.19 3.72 → 0.79 0.22 3.82", "O -2.86 -1.27 -0.05 → -2.83 -1.27 -0.12", "O -3.69 3.97 5.17 → -3.66 3.94 5.12"]}, "run_times": ["r²SCAN single point, in the DFT code, 2 runs (97 atoms): 12 to 13 s each on 16 vCPUs (AMD EPYC).", "HSE06 single point, in the DFT code, 2 runs (97 atoms): 52 to 55 s each on 16 vCPUs (AMD EPYC).", "RPA+ single point on r²SCAN's orbitals, in the DFT code, 2 runs (97 atoms): 1,686 to 1,774 s each on 32 vCPUs (AMD EPYC).", "RPA+ single point on HSE06's orbitals, in the DFT code, 2 runs (97 atoms): 2,127 to 2,302 s each on 32 vCPUs (AMD EPYC)."]}